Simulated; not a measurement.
{"formula": "Co(C2H8N2)(C2O4)", "space_group": "P-1", "property": "infrared spectrum", "method": {"name": "r²SCAN+rVV10, from the harmonic vibrations at Γ and the Born charges, with those charges from Berry phases, and with the electronic permittivity in HSE06", "program": "dft", "known_error": "In our tests of r²SCAN on 200 measured infrared and Raman lines of 41 crystals, half of the frequencies were within 1.6% and nine in ten within 7%, soft ones worst, but no intensity was compared with a measurement; none of those tests was on a magnet."}, "notes": ["In our tests HSE06's electronic permittivity was 5% below the measured one in MnO, and 7 to 25% below PBEsol+U's in four oxides.", "By symmetry, the optical modes are 27Ag, seen in Raman spectra alone; and 27Au, seen in infrared spectra alone.", "Only a few kinds of bond are examined in naming a mode's motion, so it may also stretch others.", "The lines are at their harmonic, transverse frequencies. Stability away from Γ wasn't calculated. Intensities are areas, averaged over directions and for a mole of the formula as it's written. A relative one has the largest as 100, and is null where symmetry forbids the line. Only the main shares of the kinetic energy are given.", "Harmonic stretches of bonds to H lie several per cent above the real ones.", "The remaining notes are on the crystal's structure and ground state.", "Without a U, the gap in r²SCAN+rVV10 of a compound with moments on an open d shell can be several times too narrow.", "r²SCAN+rVV10 can choose the wrong magnetic order, or give one to a crystal that really has none."], "caution": "Some of these results are doubtful; see the notes after them.", "values": {"infrared_active_lines": 27, "strongest_line_cm-1": 1641, "its_intensity_km_per_mol": 1606, "total_intensity_km_per_mol": 5738, "highest_polar_longitudinal_frequency_cm-1": 3473, "lines": [{"frequency_cm-1": 113, "symmetry": "Ag", "relative_intensity": null, "raman_active": true, "kinetic_energy": "O 73%", "motion": "turns C₂O₄ groups"}, {"frequency_cm-1": 151, "symmetry": "Au", "relative_intensity": 0, "raman_active": false, "kinetic_energy": "C 44%, Co 16%"}, {"frequency_cm-1": 160, "symmetry": "Ag", "relative_intensity": null, "raman_active": true, "kinetic_energy": "H 43%, N 32%", "motion": "turns C₂H₈N₂ groups"}, {"frequency_cm-1": 161, "symmetry": "Au", "relative_intensity": 0, "raman_active": false, "kinetic_energy": "C 47%, Co 16%", "motion": "shifts C₂H₈N₂ groups"}, {"frequency_cm-1": 183, "symmetry": "Ag", "relative_intensity": null, "raman_active": true, "kinetic_energy": "O 77%", "motion": "turns C₂O₄ groups"}, {"frequency_cm-1": 189, "symmetry": "Au", "relative_intensity": 4, "raman_active": false, "kinetic_energy": "O 40%, Co 35%"}, {"frequency_cm-1": 199, "symmetry": "Ag", "relative_intensity": null, "raman_active": true, "kinetic_energy": "C 31%, H 27%, N 25%", "motion": "turns C₂H₈N₂ groups"}, {"frequency_cm-1": 206, "symmetry": "Au", "relative_intensity": 1, "raman_active": false, "kinetic_energy": "O 68%", "motion": "bends C₂O₄ groups"}, {"frequency_cm-1": 218, "symmetry": "Au", "relative_intensity": 4, "raman_active": false, "kinetic_energy": "N 40%, H 29%, O 22%", "motion": "bends C₂H₈N₂ groups"}, {"frequency_cm-1": 232, "symmetry": "Au", "relative_intensity": 3, "raman_active": false, "kinetic_energy": "Co 37%, O 37%, C 21%"}, {"frequency_cm-1": 238, "symmetry": "Ag", "relative_intensity": null, "raman_active": true, "kinetic_energy": "O 89%", "motion": "turns C₂O₄ groups"}, {"frequency_cm-1": 258, "symmetry": "Ag", "relative_intensity": null, "raman_active": true, "kinetic_energy": "N 58%, C 15%", "motion": "turns C₂H₈N₂ groups"}, {"frequency_cm-1": 296, "symmetry": "Au", "relative_intensity": 0, "raman_active": false, "kinetic_energy": "C 43%, Co 24%, N 16%", "motion": "shifts C₂H₈N₂ groups"}, {"frequency_cm-1": 317, "symmetry": "Au", "relative_intensity": 16, "raman_active": false, "kinetic_energy": "Co 60%, O 27%", "motion": "stretches Co–O"}, {"frequency_cm-1": 394, "symmetry": "Au", "relative_intensity": 2, "raman_active": false, "kinetic_energy": "O 95%", "motion": "bends C₂O₄ groups"}, {"frequency_cm-1": 446, "symmetry": "Au", "relative_intensity": 4, "raman_active": false, "kinetic_energy": "N 47%, C 23%, H 19%", "motion": "bends C₂H₈N₂ groups"}, {"frequency_cm-1": 467, "symmetry": "Au", "relative_intensity": 5, "raman_active": false, "kinetic_energy": "C 69%, O 22%", "motion": "bends C₂O₄ groups"}, {"frequency_cm-1": 495, "symmetry": "Ag", "relative_intensity": null, "raman_active": true, "kinetic_energy": "O 69%", "motion": "bends C₂O₄ groups"}, {"frequency_cm-1": 538, "symmetry": "Ag", "relative_intensity": null, "raman_active": true, "kinetic_energy": "N 49%, O 20%, H 19%", "motion": "bends C₂H₈N₂ groups"}, {"frequency_cm-1": 595, "symmetry": "Ag", "relative_intensity": null, "raman_active": true, "kinetic_energy": "O 83%, C 17%", "motion": "bends C₂O₄ groups"}, {"frequency_cm-1": 608, "symmetry": "Au", "relative_intensity": 7, "raman_active": false, "kinetic_energy": "H 87%", "motion": "bends C₂H₈N₂ groups"}, {"frequency_cm-1": 610, "symmetry": "Ag", "relative_intensity": null, "raman_active": true, "kinetic_energy": "H 89%", "motion": "bends C₂H₈N₂ groups"}, {"frequency_cm-1": 781, "symmetry": "Au", "relative_intensity": 12, "raman_active": false, "kinetic_energy": "O 67%, C 23%", "motion": "bends C₂O₄ groups"}, {"frequency_cm-1": 808, "symmetry": "Au", "relative_intensity": 0, "raman_active": false, "kinetic_energy": "H 80%", "motion": "bends C₂H₈N₂ groups"}, {"frequency_cm-1": 848, "symmetry": "Ag", "relative_intensity": null, "raman_active": true, "kinetic_energy": "C 89%", "motion": "bends C₂O₄ groups"}, {"frequency_cm-1": 904, "symmetry": "Ag", "relative_intensity": null, "raman_active": true, "kinetic_energy": "O 74%, C 25%", "motion": "stretches C–C"}, {"frequency_cm-1": 984, "symmetry": "Ag", "relative_intensity": null, "raman_active": true, "kinetic_energy": "H 76%, C 18%", "motion": "bends C₂H₈N₂ groups"}, {"frequency_cm-1": 993, "symmetry": "Ag", "relative_intensity": null, "raman_active": true, "kinetic_energy": "C 41%, H 34%, N 25%"}, {"frequency_cm-1": 1029, "symmetry": "Au", "relative_intensity": 18, "raman_active": false, "kinetic_energy": "N 50%, C 38%", "motion": "stretches C–N"}, {"frequency_cm-1": 1071, "symmetry": "Ag", "relative_intensity": null, "raman_active": true, "kinetic_energy": "C 61%, H 25%"}, {"frequency_cm-1": 1097, "symmetry": "Au", "relative_intensity": 6, "raman_active": false, "kinetic_energy": "H 93%", "motion": "bends C₂H₈N₂ groups"}, {"frequency_cm-1": 1127, "symmetry": "Au", "relative_intensity": 11, "raman_active": false, "kinetic_energy": "H 86%", "motion": "bends C₂H₈N₂ groups"}, {"frequency_cm-1": 1193, "symmetry": "Ag", "relative_intensity": null, "raman_active": true, "kinetic_energy": "H 56%, C 31%", "motion": "bends C₂H₈N₂ groups"}, {"frequency_cm-1": 1322, "symmetry": "Ag", "relative_intensity": null, "raman_active": true, "kinetic_energy": "H 71%, C 26%", "motion": "bends C₂H₈N₂ groups"}, {"frequency_cm-1": 1343, "symmetry": "Au", "relative_intensity": 10, "raman_active": false, "kinetic_energy": "H 45%, C 28%, O 24%"}, {"frequency_cm-1": 1346, "symmetry": "Au", "relative_intensity": 10, "raman_active": false, "kinetic_energy": "H 37%, C 31%, O 30%"}, {"frequency_cm-1": 1379, "symmetry": "Ag", "relative_intensity": null, "raman_active": true, "kinetic_energy": "H 93%", "motion": "bends C₂H₈N₂ groups"}, {"frequency_cm-1": 1397, "symmetry": "Ag", "relative_intensity": null, "raman_active": true, "kinetic_energy": "H 74%, C 26%", "motion": "bends C₂H₈N₂ groups"}, {"frequency_cm-1": 1410, "symmetry": "Au", "relative_intensity": 0, "raman_active": false, "kinetic_energy": "H 82%", "motion": "bends C₂H₈N₂ groups"}, {"frequency_cm-1": 1440, "symmetry": "Ag", "relative_intensity": null, "raman_active": true, "kinetic_energy": "C 64%, O 35%", "motion": "stretches C–O symmetrically"}, {"frequency_cm-1": 1485, "symmetry": "Ag", "relative_intensity": null, "raman_active": true, "kinetic_energy": "H 93%", "motion": "bends C₂H₈N₂ groups"}, {"frequency_cm-1": 1497, "symmetry": "Au", "relative_intensity": 2, "raman_active": false, "kinetic_energy": "H 92%", "motion": "bends C₂H₈N₂ groups"}, {"frequency_cm-1": 1602, "symmetry": "Au", "relative_intensity": 91, "raman_active": false, "kinetic_energy": "C 42%, H 38%, O 18%", "motion": "stretches C–O antisymmetrically"}, {"frequency_cm-1": 1612, "symmetry": "Ag", "relative_intensity": null, "raman_active": true, "kinetic_energy": "C 76%, O 23%", "motion": "stretches C–O antisymmetrically"}, {"frequency_cm-1": 1641, "symmetry": "Au", "relative_intensity": 100, "raman_active": false, "kinetic_energy": "H 56%, C 28%", "motion": "bends C₂H₈N₂ groups"}, {"frequency_cm-1": 1649, "symmetry": "Ag", "relative_intensity": null, "raman_active": true, "kinetic_energy": "H 94%", "motion": "bends C₂H₈N₂ groups"}, {"frequency_cm-1": 3052, "symmetry": "Ag", "relative_intensity": null, "raman_active": true, "kinetic_energy": "H 95%", "motion": "stretches C–H symmetrically"}, {"frequency_cm-1": 3067, "symmetry": "Au", "relative_intensity": 4, "raman_active": false, "kinetic_energy": "H 95%", "motion": "stretches C–H symmetrically"}, {"frequency_cm-1": 3109, "symmetry": "Ag", "relative_intensity": null, "raman_active": true, "kinetic_energy": "H 91%", "motion": "stretches C–H antisymmetrically"}, {"frequency_cm-1": 3131, "symmetry": "Au", "relative_intensity": 0, "raman_active": false, "kinetic_energy": "H 90%", "motion": "stretches C–H antisymmetrically"}, {"frequency_cm-1": 3376, "symmetry": "Au", "relative_intensity": 22, "raman_active": false, "kinetic_energy": "H 95%", "motion": "stretches N–H symmetrically"}, {"frequency_cm-1": 3378, "symmetry": "Ag", "relative_intensity": null, "raman_active": true, "kinetic_energy": "H 95%", "motion": "stretches N–H symmetrically"}, {"frequency_cm-1": 3464, "symmetry": "Ag", "relative_intensity": null, "raman_active": true, "kinetic_energy": "H 92%", "motion": "stretches N–H antisymmetrically"}, {"frequency_cm-1": 3466, "symmetry": "Au", "relative_intensity": 24, "raman_active": false, "kinetic_energy": "H 92%", "motion": "stretches N–H antisymmetrically"}]}, "structure": {"cell": {"a": 5.409, "b": 5.468, "c": 5.745, "alpha": 105.33, "beta": 94.31, "gamma": 101.52}, "sites": [["N", "2i", 0.3023, 0.1369, 0.2997], ["H", "2i", 0.2245, 0.8592, 0.4902], ["H", "2i", 0.2514, 0.2725, 0.4353], ["H", "2i", 0.4218, 0.7884, 0.2599], ["H", "2i", 0.4575, 0.2323, 0.2418], ["Co", "1a", 0, 0, 0], ["C", "2i", 0.0974, 0.493, 0.9083], ["C", "2i", 0.3817, 0.9427, 0.4061], ["O", "2i", 0.1632, 0.6895, 0.8332], ["O", "2i", 0.1752, 0.2869, 0.847]], "relaxed_in": "r²SCAN+rVV10", "starting_structure": "a measured one from the Crystallography Open Database"}, "ground_state": {"method": "r²SCAN+rVV10", "program": "dft", "energy_above_hull_meV_per_atom": 104, "magnetic_order": "antiferromagnetic"}, "notes_on_the_results": {"notes": ["The second strongest line, at 1602 cm⁻¹, is 91% as strong as the strongest, so a small error could make them change places.", "The Born charges, as means over directions and each element's atoms, are −0.74 for N, 0.15 for H, 1.98 for Co, 0.94 for C and −1.38 for O. A line's dipole needn't follow from the mean Born charges, since their principal values run from −1.16 to −0.44 for N, from −0.14 to 0.55 for H, from 1.33 to 2.63 for Co, from 0.14 to 3.25 for C and from −2.54 to −0.63 for O.", "The remaining notes are on the crystal's structure and ground state.", "The crystal's relaxation began in space group C2/m with 19 atoms in the primitive cell, and didn't keep that symmetry."]}, "run_times": {"this_property": ["r²SCAN+rVV10 finite-difference Γ-point phonons with their ground state (38 atoms, 48 k-points, spin-polarised): 43 min on 16 vCPUs (Intel Xeon).", "r²SCAN+rVV10 single point with Berry-phase polarisation, 58 runs (38 atoms, 100 k-points, spin-polarised): 70 s to 3.0 min each on 16 vCPUs (Intel Xeon), summing to 2.0 h.", "HSE06 single point (38 atoms, 18 k-points, spin-polarised): 2.0 min on 16 vCPUs (Intel Xeon).", "HSE06 DFPT permittivity and Born charges with their ground state (38 atoms, 18 k-points, further k-points of its own for the field's response, spin-polarised): 14 min on 32 vCPUs (Intel Xeon).", "Together these used 51 vCPU-hours."]}}